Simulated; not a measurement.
{"formula": "BiTi8O7", "space_group": "Cmmm", "property": "dilute substitutional solute", "of": {"solute": "Al"}, "method": {"name": "r²SCAN supercell, relaxed in a fixed cell and corrected for its strain", "program": "dft", "known_error": "In pure non-magnetic metals, plain r²SCAN missed 22 measured heats of solution by 0.13 eV on average and up to 0.5, 32 changes of volume by 0.6 Å³ and up to 3.8, with transition metals' the worst, and 18 bindings with a vacancy by 0.07 eV and up to 0.2, and all three heats at saturation were 0.3 to 0.7 eV too high; no compound was checked; no magnet was checked in this functional."}, "notes": ["An element's sites are numbered in the order in which the structure lists them.", "The values leave out spin–orbit coupling.", "The remaining notes are on the crystal's structure and ground state.", "Without a U, r²SCAN can turn an insulating oxide or halide with moments into a metal."], "caution": "The crystal's structure or ground state is in some doubt; see the notes after the results.", "values": {"replaces": "Bi", "heat_of_solution_from_its_element_eV": -1.03, "chemical_potential_of_the_replaced_atom_for_that_heat_from_its_element_eV": -0.05, "heat_of_solution_at_saturation_eV": -0.4, "change_of_volume_Å3_per_solute_atom": -7.3}, "structure": {"cell": {"a": 7.791, "b": 16.871, "c": 3.021}, "sites": [["Bi", "2a", 0, 0, 0], ["Ti", "4h", 0.328, 0, 0.5], ["Ti", "4j", 0, 0.2957, 0.5], ["Ti", "8p", 0.184, 0.1713, 0], ["O", "2b", 0.5, 0, 0], ["O", "4j", 0, 0.1778, 0.5], ["O", "8q", 0.1777, 0.3795, 0.5]], "relaxed_in": "r²SCAN", "starting_structure": "a calculated one from the Materials Project"}, "ground_state": {"method": "r²SCAN", "program": "dft", "energy_above_hull_meV_per_atom": 28, "magnetic_order": "ferromagnetic", "kind_of_order_is_decided_in_this_method": false}, "notes_on_the_results": {"notes": ["One atom of Al took the place of one of Bi or Ti or O in a ferromagnetic supercell of 64 atoms that repeats every 9.8 Å, and the atoms were relaxed in the fixed cell. Each of seven unlike sites was calculated.", "Its heat of solution on Bi is −1.03 eV, counted from fcc Al (space group Fm-3m), so dissolving it gives off heat. By these energies the host lies above a mixture of other phases, and so can't grow in equilibrium. The conditions that those would set stand in for its growth, with a chemical potential, counted from the element at 0 K, of −0.05 eV for Bi. The heat would be 0.35 eV on Ti1, 0.90 eV on Ti3, 0.96 eV on Ti2, 1.96 eV on O1, 3.44 eV on O3 and 4.42 eV on O2. At saturation the heat on Bi is −0.40 eV, with chemical potentials, counted from the elements at 0 K, of −0.63 eV for Al and −0.05 eV for Bi, in equilibrium with solid Ti₅Bi₄ from Alexandria, solid Ti₈Bi₉ from the Materials Project, solid TiO from the Materials Project and solid Ti₃Al₂O from Alexandria. That heat depends on how stable solid Ti₅Bi₄ and solid Ti₃Al₂O really are, for which only a predicted structure was used. With little or no cost even then, it may dissolve far beyond the dilute limit, or form a compound that isn't listed. The host lies 28 meV per atom above its competing phases of other formulas, and is taken as level with them for the chemical potentials, which is a convention: setting them by the host and some of those phases could move a heat by many times that much.", "With the Al on Bi, relaxing moves the nearest atoms: 8 Ti by 0.12 Å inwards on average; 2 Bi by 0.14 Å inwards; 4 O by 0.01 Å inwards. The Al stays on the site, and as nearest neighbours has 8 Ti at 2.81 to 3.14 Å, 2 Bi at 2.88 Å and 4 O at 3.35 Å. By the cell's stress and the host's bulk modulus, each atom of Al would shrink the crystal by 7.3 Å³, or 59% of a mean atom's volume. For the fixed cell's strain, 0.03 eV has been taken off its energy there. The Al has next to no moment. It changes the crystal's net moment by −1.04 μB.", "On Ti1 the Al would change the volume by −2.1 Å³, and has 4 O at 1.82 to 1.91 Å. On Ti2 it would change the volume by −1.8 Å³, and has 3 O at 1.90 to 2.06 Å. On O1 it would change the volume by +4.2 Å³, ends 1.33 Å off the site, and has 4 O at 2.10 Å.", "With the Al on Ti3, a check fails. It changes the moments of atoms over 5.0 Å away by up to 0.6 μB, so the supercell has left the crystal's magnetic state. That bears only on a much dearer site's figure.", "No site between the atoms was calculated. Each cell was relaxed again after the Al had been pushed 0.3 Å off its place, so that no symmetry could hold it. That lowered the cell's energy by 1.17 eV for the lone Al on O1, and the results above are for that form. A lower form may still have been missed. Zero-point motion and the entropy of vibrations are left out.", "The remaining notes are on the crystal's structure and ground state.", "The magnetic order is undecided, since the lowest states are too close to rank with confidence. DFT often gives a metal weak moments that the real one lacks, so this one's may not be real."]}, "run_times": {"this_property": ["Choice of a supercell: 2 s on 16 vCPUs (AMD EPYC).", "r²SCAN single point (16 atoms, 768 k-points, spin-polarised): 1.9 min on 16 vCPUs (AMD EPYC).", "r²SCAN single point, 18 runs: from 90 s (64 atoms, 192 k-points) to 12 min (64 atoms, 192 k-points, spin-polarised) on 16 vCPUs (AMD EPYC), summing to 1.9 h.", "r²SCAN relaxation in a fixed cell, 23 runs (64 atoms, 3×3×3 k-mesh): from 78 s (spin-polarised, 9 steps) to 13 min (spin-polarised, 10 steps) on 16 vCPUs, summing to 2.1 h.", "Together these used 64 vCPU-hours.", "Its runs, timed or not, include those on the perfect crystal, but not any shared ones behind its elements' energies and its competing phases."]}}